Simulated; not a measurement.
{"formula": "TaRu2Au", "space_group": "P4/mmm", "property": "relaxed structure and formation energy", "method": {"name": "r²SCAN", "program": "our DFT code", "known_error": "On alloys and other crystals with few anions or none in our tests, it missed measured formation enthalpies by 0.05 eV per atom and volumes by 1.5% on average. Its competing phases and elements may have used any of our builds. Put on one zero, their energies agreed within 0.13 meV per atom in nine of ten, but about one magnetic run in fifty ended in another state."}, "notes": ["A learned potential took the relaxation's first steps, and DFT finished it. No distortion of lower symmetry was looked for, except any that an order of spins or orbitals brings, so the crystal may be unstable against one.", "The values with spin–orbit coupling rest on a further run, with no atom moved. All the others leave it out. In our tests on six compounds, our DFT code and VASP differed by 0.01 eV per atom on average in the coupling's effect on the formation energy.", "The hull is built from a list of measured and predicted phases of these elements, in the same method. Most of those were relaxed by a learned potential and then loosely by DFT, which in a few left the potential's cell as it was.", "In our tests the cohesive energies of 22 transition metals missed by 0.4 eV per atom on average, and a compound carries its elements' errors in proportion.", "The states at the Fermi level are averaged over about 0.1 eV.", "The formation energy is relative to bcc Ta, hcp Ru and fcc Au.", "Our list of phases has no other structure of this formula, so none was compared."], "structure": {"cell": {"a": 4.02, "c": 3.746}, "sites": [["Ta", "1a", 0, 0, 0], ["Ru", "2e", 0, 0.5, 0.5], ["Au", "1c", 0.5, 0.5, 0]], "relaxed_in": "r²SCAN", "before_relaxation": {"source": "a calculated one from the Alexandria database", "space_group": "P4/mmm", "cell": {"a": 4.054, "c": 3.776}, "sites": [["Ta", "1a", 0, 0, 0], ["Ru", "2e", 0, 0.5, 0.5], ["Au", "1c", 0.5, 0.5, 0]]}}, "values": {"formation_energy_eV_per_atom": -0.189, "energy_above_hull_meV_per_atom": 78, "cohesive_energy_eV_per_atom": 6.18, "band_gap_eV": 0.0, "states_at_fermi_level_per_eV_per_atom": 0.51, "unenhanced_sommerfeld_coefficient_mJ_per_K2_per_mol_of_atoms": 1.2, "density_g_per_cm3": 15.92, "volume_Å3_per_atom": 15.13, "magnetic_order": "none", "formation_energy_with_spin_orbit_eV_per_atom": -0.22, "band_gap_with_spin_orbit_eV": 0.0, "states_at_fermi_level_with_spin_orbit_per_eV_per_atom": 0.5, "dimensions_of_bonding": 3, "is_polar": false, "nearest_neighbours_Å": {"Ru–Au": 2.75, "Ta–Ru": 2.75}, "neighbours": {"Ta": "8 Ru at 2.75 Å and 4 Au at 2.84 Å [cuboctahedron]", "Ru": "4 Ta at 2.75 Å, 4 Au at 2.75 Å and 4 Ru at 2.84 Å [cuboctahedron]", "Au": "8 Ru at 2.75 Å and 4 Ta at 2.84 Å [cuboctahedron]"}, "shortest_distances_of_other_pairs_Å": {"Ta–Ta": 3.75, "Au–Au": 3.75}, "lowest_mixture_of_other_formulas": [{"formula": "Ta3Ru5", "space_group": "Pbam", "share_of_atoms": 0.667, "formation_energy_eV_per_atom": -0.401, "structure_is_by_analogy": true}, {"formula": "Au", "share_of_atoms": 0.25}, {"formula": "Ru", "share_of_atoms": 0.083}], "energy_above_that_mixture_meV_per_atom": 78}, "notes_on_the_results": {"notes": ["No lower state came from starting with parallel or opposed spins."]}, "run_times": {"relaxation_and_ground_state": ["The learned potential PET-MAD, first guess at the structure, which DFT may not use (4 atoms): 10 s on 4 vCPUs (Intel Xeon).", "Our DFT code, r²SCAN single point, 12 runs: from 5 s (4 atoms, 500 k-points, light settings) to 16 s (8 atoms, 250 k-points, spin-polarised, light settings) on 4 vCPUs (AMD EPYC), summing to 1.8 min.", "Our DFT code, r²SCAN relaxation (4 atoms, 588 k-points, 4 steps): 7 s on 4 vCPUs (AMD EPYC).", "Our DFT code, r²SCAN relaxation (4 atoms, 3,528 k-points, 5 steps): 8 s on 16 vCPUs (AMD EPYC).", "Our DFT code, r²SCAN single point with band energies (4 atoms, 686 k-points, bands at 326 k-points): 9 s on 4 vCPUs (AMD EPYC).", "Our DFT code, r²SCAN single point with density of states (4 atoms, 2,304 k-points): 12 s on 4 vCPUs (AMD EPYC).", "Our DFT code, r²SCAN+SOC single point with density of states (4 atoms, 2,304 k-points): 13 s on 16 vCPUs (AMD EPYC).", "Together these used 15 vCPU-minutes."]}}